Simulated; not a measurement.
{"formula": "KYbSiS4", "space_group": "P2_1", "property": "a calculation that gave no result", "of": "the band gap in LAK, TASK, mTASK or HLE17, semilocal stand-ins for a hybrid", "method": {"name": "a meta-GGA made for gaps, starting from the crystal as relaxed in r²SCAN", "program": "VASP 6.6.1", "settings": {"functional": "LAK"}, "in_general": "Each meta-GGA is self-consistent on the ground state's structure and magnetic order, without spin–orbit coupling. Against measured gaps, our mean signed errors for s–p semiconductors and for insulators over 4.5 eV were: TASK +0.1 and −0.5 eV, mTASK +0.4 and +0.5, LAK −0.2 and −2.4, HLE17 −0.3 and −1.7, and r²SCAN −0.6 and −2.5. All were low for oxides with empty d shells, and TASK averaged −0.7 in oxides and fluorides. VASP gives the levels, and our own scripts find the band edges. Any check in GPAW calls Libxc through a wrapper of our own for LAK and HLE17, and makes some of its PAW files afresh."}, "notes": ["Its times may leave out other runs that it had begun."], "structure": {"cell": {"a": 6.398, "b": 6.619, "c": 8.54, "beta": 107.35}, "sites": [["K", "2a", 0.2347, 0, 0.4359], ["Yb", "2a", 0.2658, 0.97, 0.947], ["Si", "2a", 0.2797, 0.5182, 0.1737], ["S", "2a", 0.0735, 0.5758, 0.9329], ["S", "2a", 0.0827, 0.5195, 0.3313], ["S", "2a", 0.4779, 0.2479, 0.7804], ["S", "2a", 0.4717, 0.2515, 0.1973]], "relaxed_in": "r²SCAN", "starting_structure": "a measured one from the Crystallography Open Database"}, "notes_on_the_results": {"notes": ["It was stopped before it finished."]}, "run_times": {"this_calculation": ["VASP, LAK ground state and band-edge search, including its r²SCAN start, unfinished (28 atoms, 36 k-points, spin-polarised): 13 h on 16 vCPUs (AMD EPYC)."]}}